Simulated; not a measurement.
{"formula": "Na5PS4Cl2", "space_group": "Amm2", "property": "effective masses", "method": {"name": "r²SCAN without spin–orbit coupling or phonons, as the bare bands' conductivity masses, averaged over each edge's carriers at 300 K", "program": "The DFT code and BoltzTraP2 26.3.1", "known_error": "In our tests against HSE06 with spin–orbit coupling, r²SCAN's mean masses were 8% off for the electrons of 12 semiconductors and 13% off for the holes of nine, which were mostly too light."}, "notes": ["A carrier's mass is the harmonic mean over directions.", "The distance to the next band is the least at one k-point, among the states within 0.1 eV of the edge.", "Coordinates of k are in the reciprocal axes of the conventional cell.", "The remaining notes are on the crystal's structure and ground state.", "The gap in r²SCAN is typically 20 to 30% too narrow, by our tests."], "structure": {"cell": {"a": 8.069, "b": 10.643, "c": 6.688}, "sites": [["Na", "2a", 0, 0, 0], ["Na", "8f", 0.2577, 0.1957, 0.4876], ["P", "2b", 0.5, 0, 0.9764], ["S", "4c", 0.2944, 0, 0.7952], ["S", "4e", 0.5, 0.1548, 0.1602], ["Cl", "4d", 0, 0.1997, 0.2314]], "relaxed_in": "r²SCAN", "starting_structure": "a calculated one, made by putting other elements into a structure from the Materials Project or the Crystallography Open Database and relaxing it with the learned potential PET-OMat"}, "values": {"electron_mass_mₑ": 1.5, "electron_masses_by_direction_mₑ": {"along b": 0.92, "along a": 1.3, "along c": 5.1}, "electron_density_of_states_mass_mₑ": 2.1, "effective_density_of_conduction_states_at_300_K_per_cm3": 7.4e+19, "conduction_bottom_at": "zone-boundary point k = (0, 1, 0)", "distance_to_the_next_conduction_band_eV": 1.23, "hole_mass_mₑ": 1.8, "hole_masses_by_direction_mₑ": {"along b": 0.78, "along c": 2.7, "along a": 31}, "hole_density_of_states_mass_mₑ": 2.8, "effective_density_of_valence_states_at_300_K_per_cm3": 1.2e+20, "valence_top_at": "zone-boundary point k = (0.5, 1, 0)", "distance_to_the_next_valence_band_eV": 0.19}, "ground_state": {"method": "r²SCAN", "program": "dft", "energy_above_hull_meV_per_atom": 40, "magnetic_order": "none"}, "run_times": {"this_property": ["r²SCAN single point with band energies (12 atoms, 45 k-points, bands at 40 k-points): 23 s on 4 vCPUs (Intel Xeon).", "r²SCAN single point with band energies, 4 runs (12 atoms, 45 k-points): from 16 s (bands at 191 k-points) to 29 s (bands at 320 k-points) on 16 vCPUs (Intel Xeon), summing to 78 s.", "BoltzTraP2, band interpolation and Boltzmann transport (12 atoms, 4 bands, 447 irreducible k-points): 5 s on 4 vCPUs (AMD EPYC).", "Together these used 23 vCPU-minutes."]}}